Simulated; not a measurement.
{"material": "TiN on BeTe(001)", "family": "semiconductors under one contact", "design": {"semiconductor": "BeTe", "face": "(001)", "contact": "TiN"}, "name": "TiN on BeTe(001)", "semiconductor": "BeTe", "semiconductor_face": "(001)", "contact": "TiN", "contact_structure": "rock salt", "contact_space_group": "Fm-3m", "spin": "none, so any magnetic order is left out", "terminating_element": null, "segregated_element": null, "method": "Periodic cells of alternating semiconductor and contact, each with two interfaces and its own orientation of the contact, which takes the strain. The learned potential PET-MAD chose each cell's endings and arrangement. Our DFT code then relaxed all but the semiconductor's middle in r²SCAN (PAW, 480 eV). A barrier joins r²SCAN's Fermi level to the bulk's HSE06 band edges through the electrostatic potential in that middle, with spin–orbit coupling in the valence edge. It and the interface energy are means of the cell's two interfaces. The interface energy is against the bulk semiconductor and the strained contact, whose strain energy is the learned potential's, at the chemical potentials given, which are in the middle of any range that is left free, and against the pure element for any added atoms. That with no reservoir has each cell at the potentials that favour it least, of those that the two crystals allow. A relaxation has settled once its forces are under 0.12 eV/Å and the next step promises under 0.03 eV, or once they are under 0.35 eV/Å and two steps have gained under 0.03 eV.", "check_against_measurements": {"summary": "The calculated electron barriers were compared with 84 published values, for cleanly laid metals and a few silicides on 16 semiconductors, and their difference between two semiconductors under one contact was 0.42 eV off (root mean square), or 0.38 eV without two partly finished cases. Diamond, SiC, GaN and ZnO were then set aside, as their barriers had been 0.6 to 1.2 eV off in separate checks of changing the contact, and on the other eleven it was 0.30 eV off, against 0.58 eV for predicting none, with barriers that were 0.16 eV too low on average, and nearly 0.4 eV on ZnS, ZnTe and CdTe. The difference between two contacts on one III–V crystal was worse than predicting none, and so was that between two nitrides or other such compounds on Si or Ge. On Ge, counting a later comparison, six of the seven contacts that were calculated under 0.35 eV measure 0.49 to 0.60. The ordered alloys, InAs, GaSb, AlSb, AlP, BP, BAs, BeTe, CdSe, the polar faces of CdS, compound contacts on any of these but Si and Ge, hole barriers, interface energies and the effect of changing the face are unchecked.", "properties": {"electron barrier": {"bar": "missed, with an error in a change of 0.42 eV, against a bar of 0.40 and 1.50 for predicting no change, once two partly finished cases are counted", "least_change_taken_as_resolved": "0.45 eV"}}, "failed": {"a barrier's change between two contacts on one III–V crystal": "an error in a change of 0.22 eV, against a bar of 0.40 and 0.17 for predicting no change", "a barrier's change between two nitrides or other such compounds on Si or Ge": "an error in a change of 0.36 eV, against a bar of 0.40 and 0.26 for predicting no change"}}, "notes": ["with one cell, the barrier is that of the arrangement found, and another search could give a different one", "every interface is clean and at 0 K; the search lets the outer 3 to 4 Å of each crystal mix, which for a reactive metal can take up most or all of the contact, as that may be only 11 Å thick", "the search is short and can miss the lowest arrangement, and the barriers have no image lowering or band bending", "the k-mesh is shifted to leave out the zone's centre, so states at a band's very edge aren't sampled; a negative barrier means that the Fermi level lies in the band, and its size is rough", "VASP supplied the band edges' small steps from the k-mesh to the true extrema, and the spin–orbit shift"], "electron_barrier_eV": 1.99, "hole_barrier_eV": 0.42, "hse06_band_gap_eV": 2.41, "interface_energy_J_per_m2": 1.4, "interface_energy_with_no_reservoir_J_per_m2": 1.54, "values_are": "means over the cells", "cells_without_a_result": 0, "barrier_standard_error_eV": 0.14, "barrier_standard_error_is": "from the 0.14 eV by which such a contact's cells usually scatter", "chemical_potentials_against_the_elements_eV": {"Be": -0.47, "Te": -0.47, "Ti": -1.95, "N": -1.95}, "cells": [{"contact_face": "(100)", "contact_strains_percent": [-0.3, -0.3], "area_angstrom2": 80.1, "formula": "Be37N63Te40Ti63", "electron_barrier_eV": 1.99, "hole_barrier_eV": 0.42, "interface_energy_J_per_m2": 1.4, "rough_electron_barriers_at_the_semiconductors_upper_and_lower_faces_from_the_field_in_its_middle_eV": [2.11, 1.87], "k_mesh": [4, 4, 1], "largest_force_eV_per_angstrom": 0.106, "relaxation_settled": true, "thickest_mixed_layer_angstrom": 0.0, "contact_atoms": 126, "contact_atoms_over_3.6_angstrom_from_the_semiconductors": 94, "structure_from_the_learned_potential": {"lattice_angstrom": [[4.002, 8.005, 0.0], [-8.005, 4.002, 0.0], [-3.337, -2.689, 38.391]], "species": ["N", "N", "N", "N", "N", "N", "N", "N", "N", "Ti", "Ti", "Ti", "Ti", "Ti", "Ti", "Ti", "Ti", "Ti", "Ti", "Ti", "Ti", "Ti", "Ti", "Ti", "Ti", "Ti", "Ti", "N", "N", "N", "N", "N", "N", "N", "N", "N", "Be", "Be", "Te", "Te", "Te", "Te", "Te", "Be", "Be", "Be", "Be", "Be", "Te", "Te", "Te", "Te", "Te", "Be", "Be", "Be", "Be", "Be", "Te", "Te", "Te", "Te", "Te", "Be", "Be", "Be", "Be", "Be", "Te", "Te", "Te", "Te", "Te", "Be", "Be", "Be", "Be", "Be", "Te", "Te", "Te", "Te", "Te", "Be", "Be", "Be", "Be", "Be", "Te", "Te", "Te", "Te", "Te", "Be", "Be", "Be", "Be", "Be", "Te", "Te", "Te", "Te", "Te", "Be", "Be", "Be", "Be", "Be", "Te", "Te", "Te", "Te", "Te", "N", "N", "N", "N", "Ti", "Ti", "N", "N", "N", "N", "N", "Ti", "Ti", "Ti", "Ti", "Ti", "Ti", "Ti", "Ti", "Ti", "Ti", "Ti", "Ti", "Ti", "N", "N", "Ti", "Ti", "Ti", "N", "N", "N", "N", "N", "N", "N", "N", "N", "N", "N", "N", "N", "N", "N", "N", "Ti", "Ti", "Ti", "Ti", "Ti", "Ti", "Ti", "Ti", "Ti", "N", "N", "N", "N", "N", "N", "N", "N", "N", "Ti", "Ti", "Ti", "Ti", "Ti", "Ti", "Ti", "Ti", "Ti", "N", "N", "N", "N", "N", "N", "N", "N", "N", "Ti", "Ti", "Ti", "Ti", "Ti", "Ti", "Ti", "Ti", "Ti"], "cartesian_positions_angstrom": [[-0.663, 2.684, -13.562], [0.682, 5.35, -13.563], [2.011, 8.02, -13.533], [-0.659, 9.35, -13.527], [-3.323, 10.691, -13.526], [-4.667, 8.02, -13.524], [-3.319, 4.017, -13.523], [-1.996, 6.694, -13.519], [-5.989, 5.342, -13.519], [1.354, 3.332, -13.585], [-1.339, 4.705, -13.584], [-2.674, 8.686, -13.562], [-5.315, 3.353, -13.562], [0.005, 0.677, -13.554], [0.011, 7.36, -13.554], [-3.995, 6.02, -13.539], [-2.665, 2.007, -13.495], [2.684, 6.032, -13.494], [0.606, 5.332, -11.585], [-0.588, 2.704, -11.583], [-0.732, 9.317, -11.5], [-3.249, 10.726, -11.494], [-4.666, 7.952, -11.48], [-3.321, 4.086, -11.479], [2.012, 8.02, -11.491], [-6.0, 5.325, -11.426], [-1.987, 6.714, -11.425], [-5.294, 3.332, -11.482], [-2.689, 8.708, -11.479], [1.315, 3.334, -11.477], [-1.297, 4.704, -11.476], [0.008, 7.342, -11.436], [0.012, 0.697, -11.435], [-3.993, 6.02, -11.366], [-2.655, 2.016, -11.299], [2.674, 6.017, -11.298], [-2.441, 2.006, -9.681], [2.467, 6.014, -9.681], [-6.112, 4.093, -8.588], [-1.895, 7.913, -8.582], [-5.851, 8.013, -8.479], [-2.145, 4.005, -8.479], [2.003, 8.009, -8.414], [0.003, 4.007, -7.14], [-4.163, 3.968, -7.09], [-3.838, 8.036, -7.085], [-0.098, 7.931, -7.056], [-7.906, 4.081, -7.056], [-0.024, 9.974, -5.663], [-4.003, 6.001, -5.67], [-3.976, 10.039, -5.663], [-0.006, 2.049, -5.662], [0.008, 5.96, -5.661], [2.001, 6.004, -4.245], [-2.001, 2.001, -4.245], [-2.001, 6.004, -4.245], [-2.001, 10.006, -4.245], [-6.004, 6.004, -4.245], [2.001, 8.005, -2.83], [-2.001, 4.002, -2.83], [-2.001, 8.005, -2.83], [-6.004, 4.002, -2.83], [-6.004, 8.005, -2.83], [-4.002, 8.005, -1.415], [0.0, 0.0, -1.415], [0.0, 4.002, -1.415], [0.0, 8.005, -1.415], [-4.002, 4.002, -1.415], [-4.002, 10.006, 0.0], [0.0, 2.001, 0.0], [0.0, 6.004, 0.0], [0.0, 10.006, 0.0], [-4.002, 6.004, 0.0], [-2.001, 6.004, 1.415], [-2.001, 10.006, 1.415], [-6.004, 6.004, 1.415], [2.001, 6.004, 1.415], [-2.001, 2.001, 1.415], [-2.001, 8.005, 2.83], [-6.004, 4.002, 2.83], [-6.004, 8.005, 2.83], [2.001, 8.005, 2.83], [-2.001, 4.002, 2.83], [0.0, 4.002, 4.245], [0.0, 8.005, 4.245], [-4.002, 4.002, 4.245], [-4.002, 8.005, 4.245], [4.002, 8.005, 4.245], [-0.006, 6.023, 5.651], [0.004, 9.984, 5.65], [-4.0, 6.017, 5.675], [-4.004, 10.005, 5.646], [-0.006, 1.985, 5.675], [1.996, 6.047, 7.053], [-2.0, 9.96, 7.049], [-6.007, 6.002, 7.101], [-2.019, 1.947, 7.103], [-1.989, 6.053, 7.103], [-2.005, 3.998, 8.428], [1.938, 4.068, 8.451], [-5.95, 3.93, 8.449], [2.009, 7.951, 8.578], [-2.017, 8.053, 8.575], [-0.052, 4.054, 9.914], [-4.134, 8.101, 9.923], [-3.962, 3.943, 9.909], [-3.879, 11.899, 9.927], [-0.008, 8.003, 10.117], [0.453, 1.956, 11.27], [-4.46, 6.036, 11.269], [-0.738, 5.908, 11.343], [-3.294, 2.087, 11.344], [-4.005, 9.998, 11.448], [2.013, 8.644, 14.188], [-2.006, 7.354, 14.191], [-3.321, 4.647, 14.205], [-0.674, 3.348, 14.206], [-2.693, 2.646, 14.2], [-1.303, 5.347, 14.2], [-3.314, 11.372, 14.254], [-4.684, 8.629, 14.256], [0.711, 6.001, 14.252], [-0.705, 9.996, 14.254], [-6.0, 5.997, 14.275], [0.014, 1.354, 14.254], [-4.01, 6.64, 14.256], [-2.676, 9.344, 14.245], [2.683, 6.653, 14.242], [0.004, 7.999, 14.305], [1.337, 4.001, 14.351], [-5.332, 3.99, 14.351], [2.014, 8.669, 16.332], [-2.009, 7.329, 16.335], [-0.694, 3.333, 16.342], [-3.304, 4.66, 16.341], [-3.344, 11.341, 16.361], [-4.657, 8.659, 16.361], [-2.671, 2.653, 16.298], [-1.322, 5.338, 16.301], [-0.668, 9.992, 16.36], [0.674, 6.005, 16.359], [-6.001, 5.997, 16.377], [-2.67, 9.333, 16.315], [2.678, 6.662, 16.313], [0.001, 1.336, 16.321], [-3.996, 6.654, 16.322], [0.004, 7.997, 16.319], [1.331, 3.994, 16.343], [-5.326, 3.995, 16.343], [-1.996, 7.33, 18.479], [0.672, 5.997, 18.485], [-4.665, 8.664, 18.488], [-3.328, 4.662, 18.479], [-0.664, 3.33, 18.481], [-5.999, 5.997, 18.495], [-0.663, 9.998, 18.484], [2.005, 8.665, 18.474], [-3.331, 11.334, 18.488], [-2.662, 2.664, 18.433], [-0.001, 1.331, 18.441], [-5.332, 3.998, 18.445], [0.003, 7.999, 18.434], [2.675, 6.667, 18.442], [-2.668, 9.332, 18.444], [-1.333, 5.331, 18.436], [1.336, 3.997, 18.447], [-3.995, 6.664, 18.442], [-1.328, 5.33, 20.596], [1.338, 3.996, 20.599], [-3.995, 6.664, 20.596], [-2.661, 2.662, 20.586], [0.005, 1.329, 20.596], [-5.33, 3.996, 20.594], [0.004, 7.997, 20.587], [2.674, 6.664, 20.591], [-2.662, 9.331, 20.596], [2.006, 8.667, 20.588], [-3.331, 11.336, 20.594], [-0.663, 10.001, 20.59], [0.67, 5.998, 20.593], [-4.664, 8.666, 20.593], [-1.997, 7.332, 20.593], [-0.663, 3.332, 20.593], [-5.999, 6.0, 20.596], [-3.328, 4.665, 20.591], [-0.659, 3.328, 22.727], [-6.0, 5.998, 22.701], [-3.328, 4.664, 22.7], [2.01, 8.666, 22.689], [-3.329, 11.334, 22.71], [-0.662, 10.0, 22.69], [0.673, 5.996, 22.701], [-4.659, 8.665, 22.7], [-1.996, 7.333, 22.726], [2.675, 6.665, 22.74], [-2.664, 9.339, 22.749], [0.007, 7.998, 22.737], [1.34, 4.001, 22.748], [-3.998, 6.664, 22.747], [-1.329, 5.332, 22.757], [0.006, 1.325, 22.748], [-5.333, 4.0, 22.741], [-2.664, 2.666, 22.737]]}, "structure_relaxed_in_r2scan": {"lattice_angstrom": [[4.002, 8.005, 0.0], [-8.005, 4.002, 0.0], [-3.34, -2.686, 38.309]], "species": ["N", "N", "N", "N", "N", "N", "N", "N", "N", "Ti", "Ti", "Ti", "Ti", "Ti", "Ti", "Ti", "Ti", "Ti", "Ti", "Ti", "Ti", "Ti", "Ti", "Ti", "Ti", "Ti", "Ti", "N", "N", "N", "N", "N", "N", "N", "N", "N", "Be", "Be", "Te", "Te", "Te", "Te", "Te", "Be", "Be", "Be", "Be", "Be", "Te", "Te", "Te", "Te", "Te", "Be", "Be", "Be", "Be", "Be", "Te", "Te", "Te", "Te", "Te", "Be", "Be", "Be", "Be", "Be", "Te", "Te", "Te", "Te", "Te", "Be", "Be", "Be", "Be", "Be", "Te", "Te", "Te", "Te", "Te", "Be", "Be", "Be", "Be", "Be", "Te", "Te", "Te", "Te", "Te", "Be", "Be", "Be", "Be", "Be", "Te", "Te", "Te", "Te", "Te", "Be", "Be", "Be", "Be", "Be", "Te", "Te", "Te", "Te", "Te", "N", "N", "N", "N", "Ti", "Ti", "N", "N", "N", "N", "N", "Ti", "Ti", "Ti", "Ti", "Ti", "Ti", "Ti", "Ti", "Ti", "Ti", "Ti", "Ti", "Ti", "N", "N", "Ti", "Ti", "Ti", "N", "N", "N", "N", "N", "N", "N", "N", "N", "N", "N", "N", "N", "N", "N", "N", "Ti", "Ti", "Ti", "Ti", "Ti", "Ti", "Ti", "Ti", "Ti", "N", "N", "N", "N", "N", "N", "N", "N", "N", "Ti", "Ti", "Ti", "Ti", "Ti", "Ti", "Ti", "Ti", "Ti", "N", "N", "N", "N", "N", "N", "N", "N", "N", "Ti", "Ti", "Ti", "Ti", "Ti", "Ti", "Ti", "Ti", "Ti"], "cartesian_positions_angstrom": [[-0.665, 2.685, -13.51], [0.682, 5.343, -13.511], [2.008, 8.016, -13.498], [-0.667, 9.356, -13.485], [-3.32, 10.68, -13.484], [-4.668, 8.024, -13.484], [-3.324, 4.007, -13.484], [-2.004, 6.689, -13.484], [-5.984, 5.342, -13.486], [1.359, 3.312, -13.565], [-1.343, 4.714, -13.567], [-2.657, 8.675, -13.533], [-5.333, 3.357, -13.527], [0.02, 0.669, -13.543], [-0.006, 7.359, -13.539], [-3.995, 6.015, -13.529], [-2.671, 1.973, -13.454], [2.687, 6.055, -13.454], [0.602, 5.339, -11.536], [-0.588, 2.687, -11.537], [-0.738, 9.303, -11.429], [-3.249, 10.732, -11.429], [-4.669, 7.932, -11.439], [-3.323, 4.099, -11.439], [2.005, 8.014, -11.447], [-6.002, 5.321, -11.393], [-1.986, 6.709, -11.396], [-5.282, 3.325, -11.462], [-2.706, 8.705, -11.464], [1.31, 3.334, -11.472], [-1.295, 4.693, -11.468], [0.013, 7.339, -11.418], [0.004, 0.688, -11.42], [-3.996, 6.014, -11.354], [-2.659, 2.011, -11.261], [2.671, 6.014, -11.259], [-2.484, 2.004, -9.657], [2.496, 6.018, -9.656], [-6.157, 4.063, -8.594], [-1.845, 7.95, -8.593], [-5.834, 8.003, -8.486], [-2.167, 4.019, -8.485], [2.003, 8.012, -8.397], [0.001, 4.006, -7.139], [-4.171, 3.956, -7.1], [-3.831, 8.055, -7.099], [-0.068, 7.932, -7.041], [-7.933, 4.081, -7.041], [-0.027, 9.977, -5.661], [-4.003, 6.005, -5.691], [-3.975, 10.038, -5.66], [-0.002, 2.052, -5.662], [0.004, 5.957, -5.662], [2.001, 6.004, -4.245], [-2.001, 2.001, -4.245], [-2.001, 6.004, -4.245], [-2.001, 10.006, -4.245], [-6.004, 6.004, -4.245], [2.001, 8.005, -2.83], [-2.001, 4.002, -2.83], [-2.001, 8.005, -2.83], [-6.004, 4.002, -2.83], [-6.004, 8.005, -2.83], [-4.002, 8.005, -1.415], [0.0, 0.0, -1.415], [0.0, 4.002, -1.415], [0.0, 8.005, -1.415], [-4.002, 4.002, -1.415], [-4.002, 10.006, 0.0], [0.0, 2.001, 0.0], [0.0, 6.004, 0.0], [0.0, 10.006, 0.0], [-4.002, 6.004, 0.0], [-2.001, 6.004, 1.415], [-2.001, 10.006, 1.415], [-6.004, 6.004, 1.415], [2.001, 6.004, 1.415], [-2.001, 2.001, 1.415], [-2.001, 8.005, 2.83], [-6.004, 4.002, 2.83], [-6.004, 8.005, 2.83], [2.001, 8.005, 2.83], [-2.001, 4.002, 2.83], [0.0, 4.002, 4.245], [0.0, 8.005, 4.245], [-4.002, 4.002, 4.245], [-4.002, 8.005, 4.245], [4.002, 8.005, 4.245], [-0.005, 6.023, 5.656], [0.005, 9.986, 5.656], [-4.0, 6.016, 5.681], [-4.003, 10.006, 5.654], [-0.003, 1.988, 5.681], [1.997, 6.038, 7.062], [-1.998, 9.969, 7.061], [-6.004, 6.002, 7.109], [-2.016, 1.955, 7.104], [-1.987, 6.048, 7.103], [-2.002, 4.001, 8.439], [1.948, 4.065, 8.475], [-5.952, 3.937, 8.474], [2.014, 7.956, 8.578], [-2.015, 8.051, 8.577], [-0.048, 4.041, 9.928], [-4.111, 8.106, 9.938], [-3.956, 3.959, 9.927], [-3.894, 11.903, 9.939], [-0.001, 8.004, 10.102], [0.428, 1.953, 11.27], [-4.429, 6.047, 11.268], [-0.703, 5.921, 11.338], [-3.306, 2.079, 11.338], [-3.999, 10.004, 11.452], [2.011, 8.65, 14.196], [-2.004, 7.347, 14.204], [-3.326, 4.646, 14.21], [-0.669, 3.348, 14.217], [-2.692, 2.65, 14.176], [-1.304, 5.344, 14.169], [-3.317, 11.37, 14.264], [-4.681, 8.631, 14.258], [0.713, 6.002, 14.267], [-0.704, 9.996, 14.267], [-5.998, 5.998, 14.271], [0.011, 1.361, 14.221], [-4.008, 6.632, 14.22], [-2.684, 9.333, 14.217], [2.695, 6.661, 14.213], [0.008, 7.998, 14.281], [1.346, 4.01, 14.321], [-5.339, 3.986, 14.319], [2.03, 8.676, 16.325], [-2.016, 7.318, 16.339], [-0.699, 3.333, 16.344], [-3.294, 4.666, 16.329], [-3.351, 11.34, 16.352], [-4.641, 8.665, 16.345], [-2.675, 2.657, 16.287], [-1.321, 5.337, 16.286], [-0.67, 9.995, 16.342], [0.67, 6.003, 16.34], [-6.002, 5.993, 16.343], [-2.663, 9.333, 16.294], [2.671, 6.662, 16.296], [0.006, 1.34, 16.307], [-4.002, 6.655, 16.31], [0.006, 8.0, 16.295], [1.338, 3.999, 16.312], [-5.327, 3.996, 16.312], [-1.992, 7.333, 18.448], [0.674, 5.999, 18.454], [-4.669, 8.665, 18.453], [-3.333, 4.661, 18.449], [-0.662, 3.333, 18.45], [-5.998, 5.998, 18.456], [-0.663, 9.999, 18.454], [2.001, 8.665, 18.447], [-3.328, 11.337, 18.457], [-2.662, 2.665, 18.45], [-0.004, 1.33, 18.454], [-5.33, 4.001, 18.443], [0.007, 7.995, 18.434], [2.678, 6.666, 18.457], [-2.673, 9.33, 18.453], [-1.334, 5.332, 18.464], [1.338, 3.999, 18.449], [-3.99, 6.662, 18.461], [-1.332, 5.33, 20.567], [1.336, 3.999, 20.564], [-3.994, 6.664, 20.565], [-2.662, 2.666, 20.561], [0.002, 1.327, 20.565], [-5.331, 3.997, 20.558], [0.003, 7.996, 20.559], [2.672, 6.665, 20.558], [-2.665, 9.333, 20.566], [2.005, 8.673, 20.57], [-3.328, 11.336, 20.566], [-0.667, 9.992, 20.572], [0.666, 5.996, 20.578], [-4.66, 8.657, 20.571], [-1.998, 7.34, 20.558], [-0.656, 3.324, 20.556], [-6.007, 6.004, 20.577], [-3.33, 4.666, 20.575], [-0.663, 3.329, 22.696], [-5.997, 6.0, 22.678], [-3.336, 4.664, 22.679], [2.0, 8.662, 22.665], [-3.334, 11.333, 22.675], [-0.658, 10.005, 22.666], [0.675, 5.997, 22.68], [-4.668, 8.664, 22.677], [-2.0, 7.331, 22.697], [2.678, 6.663, 22.666], [-2.657, 9.334, 22.681], [-0.014, 7.994, 22.681], [1.323, 3.991, 22.679], [-3.988, 6.669, 22.67], [-1.328, 5.331, 22.678], [0.003, 1.329, 22.681], [-5.343, 3.997, 22.674], [-2.65, 2.668, 22.674]]}}], "notes_on_the_results": {"notes": ["the search could add or remove atoms at the chemical potentials given, as if from a reservoir, and the interface energy includes what that gained; had the two crystals been their only source, with pure elements left over, the same cells would give 1.54 J/m², or less if those elements reacted in turn"]}, "run_times": ["structure search with the learned potential PET-MAD, 6 runs (116 to 226 atoms): 615 to 1,177 s each on 16 vCPUs (AMD EPYC, Intel Xeon).", "r²SCAN relaxation in our DFT code (203 atoms): 303 s on 16 vCPUs (AMD EPYC).", "r²SCAN single point in our DFT code (203 atoms): 563 s on 60 vCPUs (AMD EPYC)."]}